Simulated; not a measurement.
{"formula": "Na3Cr3TiSe8", "space_group": "R-3m", "property": "magnetic ground state among collinear orders", "method": {"name": "r²SCAN", "program": "dft", "known_error": "On insulators without a U in our tests, it told rightly whether a magnet has a net moment or is an antiferromagnet in 124 of 135, missed measured ordered moments by 0.4 μB on average, and gave an order to 9 of 22 that really have none. Its competing phases and elements may have used any of our builds. Put on one zero, their energies agreed within 0.13 meV per atom in nine of ten, but about one magnetic run in fifty ended in another state."}, "notes": ["The moments are spins alone, and a site's is that within a sphere whose radius is about 0.4 of its atom's shortest bond.", "A label such as Se1 counts that element's sites, in the structure's order."], "caution": "Some of these results are doubtful; see the notes after them.", "values": {"magnetic_order": "ferromagnetic", "kind_of_order_is_decided_in_this_method": false, "net_moment_μB_per_formula_unit": 9.0, "magnetisation_T": 0.32, "site_moments_μB": {"Cr": 2.92, "Ti": 0.08, "Se1": -0.09, "Se2": -0.06}, "list_of_orders": [{"order": "spins opposed in none of the Cr–Cr pairs at 3.70 Å and all at 7.24 Å", "energy_meV_per_magnetic_atom": -0.2}, {"order": "parallel spins", "energy_meV_per_magnetic_atom": 0}, {"order": "spins opposed in 1/3 of the Cr–Cr pairs at 3.70 Å and 2/3 at 7.24 Å", "energy_meV_per_magnetic_atom": 4.5}, {"order": "spins opposed in 1/3 of the Cr–Cr pairs at 3.70 Å and 1/6 at 7.24 Å", "energy_meV_per_magnetic_atom": 4.6}]}, "structure": {"cell": {"a": 7.405, "c": 20.745}, "sites": [["Na", "9d", 0.5, 0, 0.5], ["Cr", "9e", 0.5, 0, 0], ["Ti", "3a", 0, 0, 0], ["Se", "6c", 0, 0, 0.2664], ["Se", "18h", 0.165, 0.835, 0.5982]], "relaxed_in": "r²SCAN", "starting_structure": "a calculated one from the Alexandria database"}, "ground_state": {"method": "r²SCAN", "program": "dft", "energy_above_hull_meV_per_atom": 10}, "notes_on_the_results": {"notes": ["By their coarse meshes of k-points, the list's energies can be several meV off.", "The magnetic order is undecided, since the lowest states are too close to rank with confidence. One of them has opposed spins and no net moment, and the values are for another.", "No state is clearly lower than this one, of those found from nine collinear starts. The list's distances and energies, per Cr, are from rougher runs with fewer k-points, on the structure relaxed from parallel spins. With the full k-points, and relaxed only where that promised a gain, the best other state lies 0.3 meV per Cr lower. That is so slight that parallel spins are shown by convention. The list leaves out further states, from +4.8 up.", "Without a U, the gap in r²SCAN of a compound with moments on an open d shell can be several times too narrow."]}}